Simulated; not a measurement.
{"formula": "C2H8CdCl2N4S2", "space_group": "Pmn2_1", "property": "Bader charges", "method": {"name": "r²SCAN+rVV10, with Bader's analysis of the density", "program": "our DFT code", "known_error": "In our tests on over 100 crystals, our DFT code's and VASP's mean charges of an element differed by 0.01 e in the median, and by about 0.3 e at most, in perchlorates, where our DFT code's match a calculation with all the electrons."}, "notes": ["A Bader charge is not an oxidation state: in a salt it's usually smaller, and in an alloy it also counts how the atoms share the space.", "Our own script averages the atoms' charges, and gives any maximum of the density on a bond between two like atoms of a non-metal or metalloid to those atoms.", "The remaining notes are on the crystal's structure and ground state.", "In a crystal of molecules, the gap in r²SCAN+rVV10 was typically 35 to 45% narrower than by G₀W₀ in our tests."], "values": {"mean_charges_e": {"Cd": 1.05, "C": 1.06, "N": -1.3, "H": 0.47, "S": -0.16, "Cl": -0.71}, "mean_basin_volumes_Å3": {"Cd": 18.9, "C": 6.1, "N": 15.3, "H": 3.1, "S": 27.7, "Cl": 31.4}}, "structure": {"cell": {"a": 13.219, "b": 5.758, "c": 6.183}, "sites": [["Cd", "2a", 0, 0.2391, -0.0136], ["C", "4b", 0.2382, 0.8385, 0.4241], ["N", "4b", 0.1412, 0.7806, 0.4353], ["N", "4b", 0.2374, 0.9387, 0.9324], ["H", "4b", 0.0879, 0.907, 0.4421], ["H", "4b", 0.1192, 0.6125, 0.4331], ["H", "4b", 0.1644, 0.8854, 0.922], ["H", "4b", 0.209, 0.1838, 0.4579], ["S", "4b", 0.1745, 0.3809, 0.8924], ["Cl", "2a", 0, 0.2654, 0.4057], ["Cl", "2a", 0, 0.8016, 0.9268]], "relaxed_in": "r²SCAN+rVV10", "starting_structure": "a measured one from the Crystallography Open Database"}, "ground_state": {"method": "r²SCAN+rVV10", "program": "our DFT code", "energy_above_hull_meV_per_atom": 72, "magnetic_order": "none"}, "notes_on_the_results": {"notes": ["The remaining notes are on the crystal's structure and ground state.", "Its volume ends 6% smaller than in the measured structure from which it began. The calculation leaves out thermal and zero-point expansion."]}, "run_times": {"this_property": ["Our DFT code, r²SCAN+rVV10 single point with Bader charges (38 atoms, 80 k-points): 32 s on 16 vCPUs (Intel Xeon)."]}}